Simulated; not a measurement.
{"formula": "LiTaO3", "space_group": "R3c", "property": "relaxed structure and ground state", "method": {"name": "r²SCAN+D3", "program": "dft", "in_general": "The crystal is relaxed with density functional theory in a plane-wave PAW code, using r²SCAN+D3, with spin. That is r²SCAN, a meta-GGA functional, with the D3(BJ) correction for dispersion forces. DFT starts from a learned potential's guess (PET-MAD or PET-OMat) where that lies near the starting structure, and from the starting structure too where the guess goes far. A few collinear magnetic orders are tried wherever a moment survives, and the relaxation keeps the starting symmetry unless such an order lowers it. All this is at 0 K, for perfectly ordered crystals, without zero-point energy, spin–orbit coupling or a Hubbard U. D3 adds an attraction between pairs of atoms, whose strength goes by their elements and their numbers of neighbours. It is used with Becke–Johnson damping and without its three-body term. D4 has one, but its pair terms differ too, since they depend on charges and have other fitted numbers. In the binding between layers, chains or molecules, that difference outweighed the triples in about half of 38 crystals that we compared. For some elements the pairs' strength can change abruptly with the number of neighbours, which put steps of up to 75 meV per atom in the energies of their measured crystals as we scaled the cells. Such steps turned up with Cr, Mn, Fe, Co, Ni, Ge, Mo, Tc, Ru, Pd, In, Sn, W, Re, Tl and Pb, though seldom with some of them."}, "values": {"volume_Å3_per_atom": 10.39, "density_g_per_cm3": 7.54, "formation_energy_eV_per_atom": -2.972, "band_gap_eV": 4.39, "least_direct_gap_eV": 4.42, "magnetic_order": "none"}, "structure": {"cell": {"a": 5.113, "c": 13.762}, "sites": [["Li", "6a", 0, 0, 0], ["Ta", "6a", 0, 0, 0.2164], ["O", "18b", 0.0449, 0.3443, 0.2853]], "relaxed_in": "r²SCAN+D3", "starting_structure": "a measured one from the Crystallography Open Database", "before_relaxation": {"space_group": "R3c", "cell": {"a": 5.154, "c": 13.783}, "sites": [["Li", "6a", 0, 0, 0], ["Ta", "6a", 0, 0, 0.2201], ["O", "18b", 0.0495, 0.3434, 0.289]]}}, "measured": ["Measured at 293 K: a = 5.154 Å and c = 13.783 Å (Hsu et al., Acta Crystallographica B, 1997; COD 2101846). The relaxed volume is 1.7% smaller. In the measured cell, the relaxed fractional coordinates put every atom within 0.05 Å of its measured place."], "notes_on_the_results": {"notes": ["Relaxed LiTaO₃: space group R3c, 10 atoms in the primitive cell, 10.39 Å³ per atom, 7.54 g/cm³", "Neighbours: Li has 6 O (3 at 2.02 and 3 at 2.26 Å) [LiO₆ octahedron, uneven bonds, angles 74 to 110°]. Ta has 6 O (3 at 1.91 and 3 at 2.07 Å) [TaO₆ octahedron, angles 82 to 98°]. O has 2 Ta at 1.91 and 2.07 Å and 2 Li at 2.02 and 2.26 Å. The shortest Li–Ta distance is 2.98 Å, Li–Li 3.74 Å and Ta–Ta 3.74 Å.", "Formation energy: −2.972 eV per atom, from bcc Li (space group Im-3m), bcc Ta (space group Im-3m) and O₂ molecules.", "Magnetism: no moments survive from a start with parallel spins.", "Band gap (r²SCAN+D3): 4.39 eV, indirect, from a point near k = (0.01, 0.03, 0.48) to Γ. At their nearest, the two edges' k-points lie 0.22 Å⁻¹ apart. The least direct gap is 4.42 eV, at Γ. Here k is in the reciprocal axes of the conventional cell."]}, "run_times": {"this_calculation": ["r²SCAN+D3 single point, 2 runs (10 atoms): 4 s (108 k-points, spin-polarised) and 7 s (432 k-points) on 4 vCPUs (AMD EPYC).", "r²SCAN+D3 relaxation (10 atoms, 108 k-points, 6 steps): 6 s on 4 vCPUs (AMD EPYC).", "r²SCAN+D3 single point with band energies, 4 runs (10 atoms, 108 k-points): from 4 s (bands at 10 k-points) to 7 s (bands at 66 k-points) on 4 vCPUs (AMD EPYC), summing to 20 s.", "s-dftd3, D3 dispersion energies at several volumes (10 atoms): 1 s on 4 vCPUs (AMD EPYC).", "Together these used 2.5 vCPU-minutes."]}}